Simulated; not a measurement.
{"formula": "K2Ta4O11", "space_group": "R-3c", "property": "lattice thermal conductivity", "of": {"temperature_K": 300}, "method": {"name": "the phonons' Boltzmann equation with three-phonon, four-phonon and isotope scattering, and wave-like tunnelling between branches, on forces from r²SCAN", "program": "The DFT code, phono3py 4.13 and FourPhonon 1.3, with our own scripts for the force constants", "known_error": "In our test of r²SCAN near 300 K on 7 crystals with such strongly damped phonons, it was typically a factor of 1.4 from the measured value, and mostly too low."}, "notes": ["The crystal is taken as perfectly ordered, and any mixing of its elements on one kind of site, as in a solid solution, would usually lower the conductivity, and greatly if their masses differ widely.", "The conductivity is a mean over directions, for the perfect lattice as it is at 0 K, whether or not that survives to this temperature.", "The force constants were fitted to the forces in 44 randomly displaced supercells, with Born charges found by perturbation theory with r²SCAN.", "The strongest bonds set the cubic forces' share, which says little of a loosely held atom.", "The carriers' medians are weighted by the heat that each mode carries, and that of the free path needn't be the product of the other two. These medians follow whichever modes still carry the heat, so more scattering can raise them.", "Branches are counted from the lowest at each wavevector.", "The phonons' mesh has 147 wavevectors, and a listed mode's share of the heat is that of all its equivalent wavevectors together. The modes nearest Γ also stand for the longer waves that the mesh misses, so their shares, and those of the lowest frequencies, depend on the mesh. The four-phonon rates are sampled at random, so the lifetime and share of a mode that is scattered mostly that way can be far off.", "Tunnelling between branches is in the conductivity, and is left out of the shares of the heat and of the medians.", "An element's sites are numbered in the order in which the structure lists them.", "Wavevectors q are in the reciprocal axes of the conventional cell.", "The values leave out spin–orbit coupling.", "The remaining notes are on the crystal's structure and ground state.", "In a wide-gap oxide of Ti, V, Nb, Ta, Mo or W, the gap in r²SCAN is typically 0 to 15% below the measured edge of absorption, by our tests.", "With spin–orbit coupling a gap in r²SCAN is usually too narrow, so it needn't be nearer the real one than the gap without."], "caution": "Some of these results are doubtful; see the notes after them.", "values": {"conductivity_W_per_m_K": 1.9, "conductivity_by_axis_W_per_m_K": {"a": 1.5, "b": 1.5, "c": 2.7}, "isotopically_pure_conductivity_W_per_m_K": 1.9, "conductivity_in_100_nm_grains_W_per_m_K": 1.7, "conductivity_by_axis_within_one_100_nm_grain_W_per_m_K": {"a": 1.5, "b": 1.5, "c": 2.1}, "frequency_below_which_heat_is_carried_in_100_nm_grains_cm-1": {"50%": 92, "90%": 366}, "percent_of_heat_by_the_lowest_three_branches_in_100_nm_grains": 24, "lattice_thermal_diffusivity_mm2_per_s": 0.75, "isochoric_heat_capacity_MJ_per_m3_K": 2.56, "heat_carriers": {"median_free_path_nm": 5.2, "median_speed_km_per_s": 2.4, "median_lifetime_ps": 2.8, "percent_of_heat_capacity_that_carries_half_the_heat": 1.3}, "frequency_below_which_heat_is_carried_cm-1": {"50%": 75, "90%": 326}, "percent_of_heat_by_frequency_cm-1": {"0 to 50": 21, "50 to 100": 41, "100 to 150": 14, "150 to 200": 8, "200 to 250": 3, "250 to 300": 3, "300 to 350": 3, "350 to 400": 2, "400 to 450": 2, "450 to 500": 2, "over 500": 4}, "percent_of_heat_by_branch": {"1": 10, "2": 8, "3": 7, "4": 5, "5": 23, "6": 4, "7 to 102": 43}, "modes_that_carry_the_most_heat": [{"branch": 5, "at": "q = (0, 0, 1)", "equivalent_wavevectors": 2, "frequency_cm-1": 60, "speed_km_per_s": 6.3, "lifetime_ps": 16, "percent_of_heat": 15.0}, {"branch": 1, "at": "q = (0, 0, 1)", "equivalent_wavevectors": 2, "frequency_cm-1": 32, "speed_km_per_s": 3.2, "lifetime_ps": 20, "percent_of_heat": 4.6}, {"branch": 2, "at": "q = (0, 0, 1)", "equivalent_wavevectors": 2, "frequency_cm-1": 32, "speed_km_per_s": 3.2, "lifetime_ps": 20, "percent_of_heat": 4.6}, {"branch": 5, "at": "q = (1/7, 0, 1)", "equivalent_wavevectors": 6, "frequency_cm-1": 75, "speed_km_per_s": 4.8, "lifetime_ps": 3.3, "percent_of_heat": 3.8}, {"branch": 5, "at": "q = (0, 1/7, 1)", "equivalent_wavevectors": 6, "frequency_cm-1": 74, "speed_km_per_s": 4.1, "lifetime_ps": 3.6, "percent_of_heat": 3.1}, {"branch": 3, "at": "q = (1/7, 0, 0)", "equivalent_wavevectors": 6, "frequency_cm-1": 46, "speed_km_per_s": 4.1, "lifetime_ps": 3.1, "percent_of_heat": 2.9}, {"branch": 2, "at": "q = (1/7, 0, 0)", "equivalent_wavevectors": 6, "frequency_cm-1": 32, "speed_km_per_s": 3.5, "lifetime_ps": 3.0, "percent_of_heat": 2.0}, {"branch": 1, "at": "q = (1/7, 0, 1)", "equivalent_wavevectors": 6, "frequency_cm-1": 37, "speed_km_per_s": 2.9, "lifetime_ps": 4.0, "percent_of_heat": 1.7}], "heat_capacity_weighted_anharmonic_linewidth_percent_of_frequency": 4.8, "cubic_forces_at_classical_thermal_displacements_percent_of_harmonic": 13, "four_phonon_percent_of_heat_carrying_phonons_scattering": 23, "tunnelling_percent_of_conductivity": 34}, "structure": {"cell": {"a": 6.284, "c": 36.95}, "sites": [["K", "12c", 0, 0, 0.174], ["Ta", "6b", 0, 0, 0], ["Ta", "18e", 0.3653, 0, 0.25], ["O", "12c", 0, 0, 0.0936], ["O", "18e", 0.7551, 0, 0.25], ["O", "36f", 0.0387, 0.2717, 0.5316]], "relaxed_in": "r²SCAN", "starting_structure": "a calculated one from the Materials Project"}, "ground_state": {"method": "r²SCAN", "program": "dft", "energy_above_hull_meV_per_atom": 0, "magnetic_order": "none"}, "notes_on_the_results": {"notes": ["The conductivity would be 48% higher without four-phonon scattering, and 1% higher in the relaxation-time approximation. The rise without four-phonon scattering is more than those collisions' share suggests, partly since it rests on modes with little other scattering, which are sampled coarsely.", "Our own correction for the longest sound waves, which phono3py's mesh samples poorly, gives 12% of the conductivity.", "The grains' walls are taken to scatter every phonon. The conductivity in grains includes 0.66 W/(m K) of tunnelling, which was calculated again with the walls' scattering added to the modes' widths. The values by axis within one grain include tunnelling.", "Tunnelling isn't calculated again for the mean values without four-phonon scattering and with one isotope of each element, but is held at 0.66 W/(m K).", "By the fitted force constants, the lowest optical mode at Γ is 64 cm⁻¹, moving the atoms mostly perpendicular to c, with 91% of its kinetic energy on Ta (91% on Ta2); and the lowest mode of the waves that double the cell, at q = (0, 1/2, 1), is 38 cm⁻¹, moving the atoms mostly perpendicular to c, with 84% of its kinetic energy on Ta (82% on Ta2) and 15% on O (13% on O2). Under 40 cm⁻¹ the fit can be off by tens of cm⁻¹, and can hide a weak instability. A mode can be low because its atoms are heavy, so these shares needn't show which atom is held most loosely.", "At 300 K its phonons are strongly damped. Heat then also shifts their frequencies, which is left out, and can change the value by a third or more.", "A separate calculation of its harmonic spectrum, by frozen waves, found no imaginary mode at its own wavevectors.", "The remaining notes are on the crystal's structure and ground state.", "The ground state's band edges weren't searched for again with spin–orbit coupling, so its gap with that may be too wide."]}, "run_times": {"this_property": ["Drawing of randomly displaced supercells: 3 s on 4 vCPUs (AMD EPYC).", "r²SCAN single point, 48 runs: from 7 s (102 atoms, 2 k-points) to 51 s (170 atoms, 6 k-points) on 16 vCPUs (AMD EPYC), summing to 14 min.", "r²SCAN DFPT permittivity and Born charges with their ground state (34 atoms, 32 k-points, further k-points of its own for the field's response): 21 s on 16 vCPUs (AMD EPYC).", "phono3py and FourPhonon, phonon Boltzmann transport with three-phonon scattering and randomly sampled four-phonon processes, after a fit of force constants to given forces (34 atoms, 147 three-phonon q-points): 8.0 min on 16 vCPUs (AMD EPYC).", "Together these used 6.1 vCPU-hours."]}}